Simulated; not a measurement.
{"property": "adsorption energy", "adsorbate": "AsCl3", "adsorbate_name": "arsenic trichloride", "adsorbate_formula": "AsCl3", "surface": "bare Cu(111)", "series": ["Adsorption of compounds of As on bare Cu(111), changing the ligands", "Adsorption of the compounds MCl3 on bare Cu(111), changing the central atom M", "Adsorption of AsCl3 on the metals, nitrides and oxides that meet in selective deposition, changing the surface"], "definition": "The energy of the slab with one adsorbate, less those of the relaxed clean slab and the free adsorbate, so that a negative one means binding. It has no zero-point, thermal or spin–orbit term.", "method": "Plane-wave PAW DFT, with a dipole correction and Gaussian smearing of 0.2 eV, extrapolated to none. r²SCAN+rVV10 relaxed the slabs at a cutoff of 570 eV with a shifted 2×2 mesh, and their energies are single points with a shifted 4×4 mesh. rev-vdW-DF2 and vdW-DF2 each relaxed the lowest structure and its references again, with no search of its own (so a looser form may be lower in it) and with the slab scaled to its own lattice, at 510 eV (570 for vdW-DF2). The free adsorbate is in a box, at Γ with 0.01 eV of smearing. The DFT code's cutoffs are the middle of a smooth edge, and its single points have its search for lower electronic states. The slab's runs have no spin.", "slab": "The slab was cut from the bulk crystal, with 4 atomic layers. The lowest 2 are held at the bulk's places. Its cell has 64 Cu, and one adsorbate on one side, which is 1.14 per nm².", "search": "The learned potential PET-MAD with D3 and another learned potential proposed poses from 208 starts and 48 further moves. DFT took a few steps in 13 trials, and went on to relax 5. The search was for the whole molecule, and didn't look for its reactions, whose products may lie much lower. Starts were put in contact, so a barrier may lie between the gas and a structure here.", "known_errors": "Against 16 measured energies of NH₃ and small organic molecules on Cu, Ag, Au and Pt, r²SCAN+rVV10 failed our check. It missed them by 0.22 eV on average (31% of their mean), always binding too strongly, and changes between like cases by 0.22 eV (42%). The other methods' errors in the energies were 11% in rev-vdW-DF2, 34% in vdW-DF2 and 55% in RPBE (4 cases). None of those adsorbates had As or Cl. Against the RPA on its own structures, on Cu, Ru, Mo and TiN, r²SCAN+rVV10 bound molecules more strongly by 0.42 eV on average (44%, in 38 cases), and atoms and radicals by 0.45 eV (12%, in 17). rev-vdW-DF2 did so by 21% and 13%. In 70 random cases, two searches that were at least as thorough as this one differed by over 0.05 eV in five (by up to 1.2 eV, or about 50%), and in a sixth only one of them found a minimum with the molecule whole. So a lower structure is missed in a few per cent or more. In 25 cases, 1.3 to 2 times the area moved the energy by 0.02 eV on average (1%), and 0.19 at most. On ten metallic faces two more held layers moved CO's and O's energies by 0.06 eV on average (2%), and by 0.13 at most.", "adsorption_energy_eV": {"r²SCAN+rVV10": -0.96, "rev-vdW-DF2": null, "vdW-DF2": null}, "why_null": {"rev-vdW-DF2": "It didn't keep this form in that functional. It is split into AsCl2 (bonded to the surface's Cu) and Cl (bonded to the surface's Cu). Within the adsorbate 1 As–Cl bond opened.", "vdW-DF2": "It didn't keep this form in that functional. It is split into AsCl2 (bonded to the surface's Cu) and Cl (bonded to the surface's Cu). Within the adsorbate 1 As–Cl bond opened."}, "lower_product_from_another_start": {"about": "So in r²SCAN+rVV10 the whole adsorbate is at best metastable. The barrier to this wasn't calculated and may be high, and other products may lie lower.", "binding": "It is split into As (bonded to the surface's Cu) and 3 × Cl (bonded to the surface's Cu). Within the adsorbate 3 As–Cl bonds opened.", "energy_from_the_same_zero_eV": {"r²SCAN+rVV10": -4.44, "rev-vdW-DF2": -3.49, "vdW-DF2": -2.42}}, "log10_of_the_desorption_rate_per_s": {"about": "Only an estimate, which takes the binding energy for the barrier. Its prefactor of 1e16 per second is assumed, and could be off by two or three powers of ten. Each 0.1 eV of error in the energy is about another, and r²SCAN+rVV10 mostly binds too strongly, so the true rate is probably higher. A reaction may come first.", "150 °C": {"r²SCAN+rVV10": 5}, "300 °C": {"r²SCAN+rVV10": 8}}, "in_r²SCAN+rVV10": {"geometry": {"about": "A bond here is a distance within 0.4 Å of the sum of two covalent radii, or 0.3 Å with H.", "binding": "Its As is bonded to 1 Cu of the surface; 1 of its Cl is bonded to 1 Cu of the surface.", "bonds_to_the_surface": {"adsorbate As (which had bonds to 3 Cl) to surface Cu": {"ang": [2.32], "bond_index_ICOBI": [0.3]}, "adsorbate Cl (which had bonds to 1 As) to surface Cu": {"ang": [2.49], "bond_index_ICOBI": [0.11]}}, "height_of_its_lowest_As_over_the_outermost_Cu_ang": 2.28, "its_most_changed_bonds_free_and_adsorbed_ang": {"As–Cl": [[2.175, 2.321], [2.176, 2.209], [2.175, 2.207]]}, "angles_free_and_adsorbed_deg": {"at its bonded As": [[99.6, 99.6, 99.6], [100.6, 101.5, 101.7]]}, "largest_move_in_the_slab_but_for_H_ang": {"Cu": 0.09}, "shortest_distance_to_its_periodic_images_ang": 7.24}, "parts_of_the_energy_eV": {"straining_the_slab": 0.04, "straining_the_adsorbate": 0.15, "joining_the_two_in_those_shapes": -1.15}, "rVV10's_term_within_the_whole_eV": -0.46, "bader_charges_e": {"net_on_the_adsorbate's_atoms": -0.2, "at_its_closest_bonds_before_and_after": {"adsorbate As (which had bonds to 3 Cl)": [1.36, 1.14], "adsorbate Cl (which had bonds to 1 As)": [-0.45, -0.46], "surface Cu": [-0.03, -0.06]}}, "dipole_of_the_free_adsorbate_debye": 1.48, "work_function_clean_and_covered_eV": [4.93, 5.14], "d_band_centre_of_the_clean_site_from_the_fermi_level_eV": {"Cu": -2.61}, "vibrations": {"about": "Harmonic and unscaled. The slab is fixed but for atoms bonded to the adsorbate (unless 6.5 or more times as heavy as their partner), so some modes are partly the slab's. The zero-point change is with all of it fixed. The adsorbed list has only modes with over 12% of their kinetic energy on the adsorbate, so it may lack the As–Cu stretching against the surface, in which mostly the slab's lighter atom moves. Modes against the surface are rough, and those under 100 cm⁻¹ aren't listed.", "free_per_cm": [412, 380, 380, 188, 147, 147], "adsorbed_per_cm": [347, 334, 264, 216, 137, 130, 105], "change_of_zero_point_energy_on_adsorption_eV": -0.01}, "other_relaxed_structures": [{"binding": "Its As is bonded to 1 Cu of the surface.", "closest_bonds": ["adsorbate As (which had bonds to 3 Cl) to surface Cu, 2.32 Å"], "energy_from_the_same_zero_eV": -0.95}], "structure": {"about": "In Å, from the slab's nearest atom, with z along the outward normal.", "cell_ang": [[10.07, 0.0, 0.0], [-5.035, 8.721, 0.0], [0.0, 0.0, 27.0]], "adsorbate": ["As -0.17 0.22 2.30", "Cl -1.29 2.22 2.60", "Cl 1.56 0.47 3.65", "Cl -1.45 -1.14 3.49"], "nearest_atoms_of_the_slab": ["Cu 0.00 0.00 0.00", "Cu -1.29 2.23 0.11", "Cu -2.56 0.01 0.00", "Cu 1.26 2.21 0.00", "Cu -1.29 -2.17 0.02", "Cu 2.52 0.03 0.02", "Cu 1.25 -2.17 0.02", "Cu -2.54 4.41 0.01", "Cu -0.01 4.41 0.01", "Cu -3.82 2.21 0.01"]}}, "orbital_levels_from_the_vacuum_eV": {"about": "An empty level within 1.2 eV of the vacuum is left out.", "r²SCAN+rVV10": {"free_adsorbate": {"highest_filled": -7.76, "lowest_empty": -2.61}}}, "runs_below": "They are those on the slab with its adsorbate, and any that ran out of memory. The references' had like inputs, and are left out with their warnings. The first steps were stopped after six on purpose, which the DFT code can call a failure.", "run_times": ["relaxations with a learned potential, and not DFT (68 atoms): 10 s on one shared H100.", "search for poses with the learned potential PET-MAD-S 1.6.0 and D3 (68 atoms): 872 s on 16 vCPUs (AMD EPYC).", "r²SCAN+rVV10 first steps from several poses in the DFT code, 4 runs (68 atoms): 406 to 1,044 s each on 8 vCPUs (AMD EPYC).", "r²SCAN+rVV10 relaxation, 3 runs (68 atoms): 279 to 469 s each on 8 vCPUs (AMD EPYC).", "r²SCAN+rVV10 forces at displaced structures, for vibrations, in the DFT code (68 atoms): 2,290 s on 8 vCPUs (AMD EPYC).", "r²SCAN+rVV10 single point, 3 runs (68 atoms): 276 to 720 s each on 16 vCPUs (AMD EPYC, Intel Xeon).", "rev-vdW-DF2 relaxation, 2 runs (68 atoms): 79 to 491 s each on 8 vCPUs (AMD EPYC).", "rev-vdW-DF2 single point, 2 runs (68 atoms): 78 s each on 16 vCPUs (AMD EPYC).", "vdW-DF2 relaxation, 2 runs (68 atoms): 179 to 637 s each on 8 vCPUs (AMD EPYC).", "vdW-DF2 single point, 2 runs (68 atoms): 102 to 106 s each on 16 vCPUs (AMD EPYC)."]}